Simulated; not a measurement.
{"formula": "Zr2IrGa2", "space_group": "P4/mbm", "property": "optical response and colour of a metal", "method": {"name": "r²SCAN", "program": "dft", "known_error": "In our tests on 21 metals, its reflectance near 633 nm missed the measured one by 4 percentage points in the median, but by 19 to 28 in copper, TiN and AuAl₂, and in an earlier test by 38 in VN."}, "notes": ["The spectrum is that of independent particles, without local fields or spin–orbit coupling. The free electrons' damping isn't calculated, but taken as 0.1 eV. The transitions between bands are smeared by 0.1 eV, and their lifetimes, which would smooth peaks and dips, are left out.", "A reflectance is a flat surface's at normal incidence, and the colour is that of its mirror reflection in daylight. They and ε are means over polarisations. The film is free-standing and has that mean ε, and the sunlight is AM1.5G. The sphere is far smaller than the wavelength, and a value for a range is a mean over photon energy. The dip is the lowest clear local minimum from 390 to 750 nm, and its place is only rough.", "The lowest plasmon is taken as the first energy at which ε₁ rises through zero with an ε₂ under 2, or under 5 if that zero is sharp. The strongest peak of energy loss can lie far higher. Over 8 eV ε₁ often grazes zero, so the plasmon can be many eV wide, and another zero could have counted. Its energy hasn't been tested against measurement."], "structure": {"cell": {"a": 6.588, "c": 4.033}, "sites": [["Zr", "4g", 0.1733, 0.6733, 0], ["Ir", "2b", 0, 0, 0.5], ["Ga", "4h", 0.3671, 0.8671, 0.5]], "relaxed_in": "r²SCAN", "starting_structure": "a calculated one from the Alexandria database"}, "values": {"unscreened_plasma_energy_of_free_electrons_eV": 3.13, "least_unscreened_plasma_energy_over_polarisations_eV": 2.56, "polarisation_of_plasmon_and_onset": "along c", "lowest_plasmon_eV": 16.4, "interband_onset_eV": null, "reflectance_percent": {"450 nm": 50, "550 nm": 47, "633 nm": 47, "650 nm": 48}, "permittivity_at_633_nm": {"ε1": 7.3, "ε2": 19}, "dip_in_reflectance": {"wavelength_nm": 580, "reflectance_percent": 46}, "interband_ε2": {"0.5 eV": 32, "0.75 eV": 29, "1 eV": 25, "1.25 eV": 21, "1.5 eV": 23, "2 eV": 18, "3 eV": 15, "5 eV": 9.0}, "colour_CIELAB": {"L*": 74, "a*": 0, "b*": -3, "C*": 3}, "sunlight_absorbed_by_an_opaque_piece_percent": 48, "daylight_through_a_10_nm_film_percent": 22, "width_of_hyperbolic_range_eV": 0.0, "absorption_of_a_small_sphere_in_water_um2_per_um3": {"400 to 700 nm": 12, "700 to 1350 nm": 5.0}, "mean_interband_ε2_from_800_to_2500_nm": 26}, "ground_state": {"method": "r²SCAN", "program": "dft", "energy_above_hull_meV_per_atom": 36, "magnetic_order": "none"}, "notes_on_the_results": {"notes": ["The free electrons' plasma energy is 3.13 eV (2.6 across c and 4.0 along c). The plasmon is given for light polarised along c, where the crystal conducts best. That polarisation's ε₁ first rises through zero at 1.84 eV, but with an ε₂ of 11 that is too damped to count as a plasmon. The lowest zero that is sharp, or has little loss, is the plasmon at 16.40 eV.", "Up to 8 eV, the mean ε₂ of the transitions between bands has a local peak of 12 at 6.3 eV. For light polarised along c, the ε₂ of the transitions between bands is already over 1 at 0.3 eV, the lowest energy that is looked at, so no onset is given. A clear window, in which it stays under 1 just above the plasmon, is looked for only where the plasmon lies under 5 eV.", "At 633 nm, by axis, ε is 10 + 23i across c and 1.8 + 10i along c. Depending on the polarisation, it reflects 51% across c and 39% along c, a contrast of 12 points.", "The absorption of a small sphere of it in water has no strong, clear peak between 0.5 and 5 eV, but rises to 50 μm² per μm³ by 5 eV. The sphere's plasmon needs ε₁ near −3.5 and a small ε₂.", "From 2.68 eV to 4.30 eV, ε₁ is negative for one polarisation and positive for another, and that is the widest of several such stretches. But to count as hyperbolic it has to be larger in size than ε₂ in both, and no such range is 0.05 eV wide. Within that stretch it comes nearest at 3.93 eV, where ε is −1.9 + 12i across c and 2.3 + 14i along c.", "The remaining notes are on the crystal's structure and ground state.", "Another structure of this formula, one from Alexandria in space group P4/mnc, lies 19 meV per atom below the crystal."]}, "run_times": {"this_property": ["r²SCAN single point with independent-particle optics (10 atoms, 350 k-points, 175-point k-mesh for the optics, 150 bands, k·p interpolation between the k-points): 99 s on 4 vCPUs (Intel Xeon)."]}}